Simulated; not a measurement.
{"property": "adsorption energy", "adsorbate": "PEt3", "adsorbate_name": "triethylphosphine", "adsorbate_formula": "C6H15P", "surface": "bare Cu(111)", "series": ["Adsorption of compounds of P on bare Cu(111), changing the ligands", "Adsorption of the compounds MEt3 on bare Cu(111), changing the central atom M", "Adsorption of PEt3 on the metals, nitrides and oxides that meet in selective deposition, changing the surface"], "definition": "The energy of the slab with one adsorbate, less those of the relaxed clean slab and the free adsorbate, so that a negative one means binding. It has no zero-point, thermal or spin–orbit term.", "method": "Plane-wave PAW DFT, with a dipole correction and Gaussian smearing of 0.2 eV, extrapolated to none. r²SCAN+rVV10 relaxed the slabs at a cutoff of 570 eV with a shifted 2×2 mesh, and their energies are single points with a shifted 3×3 mesh. rev-vdW-DF2 and vdW-DF2 each relaxed the lowest structure and its references again, with no search of its own (so a looser form may be lower in it) and with the slab scaled to its own lattice, at 510 eV (570 for vdW-DF2). The free adsorbate is in a box, at Γ with 0.01 eV of smearing, relaxed from a conformer that the learned potential OrbMol chose. The DFT code's cutoffs are the middle of a smooth edge, and its single points have its search for lower electronic states. The slab's runs have no spin.", "slab": "The slab was cut from the bulk crystal, with 4 atomic layers. The lowest 2 are held at the bulk's places. Its pattern was then repeated in a wider cell. Its cell has 108 Cu, and one adsorbate on one side, which is 0.67 per nm².", "search": "The learned potential PET-MAD with D3 and another learned potential proposed poses from 240 starts and 48 further moves. DFT took a few steps in 3 trials, and went on to relax 2. The search was for the whole molecule, and didn't look for its reactions, whose products may lie much lower. Starts were put in contact, so a barrier may lie between the gas and a structure here.", "known_errors": "Against 16 measured energies of NH₃ and small organic molecules on Cu, Ag, Au and Pt, r²SCAN+rVV10 failed our check. It missed them by 0.22 eV on average (31% of their mean), always binding too strongly, and changes between like cases by 0.22 eV (42%). The other methods' errors in the energies were 11% in rev-vdW-DF2, 34% in vdW-DF2 and 55% in RPBE (4 cases). None of those adsorbates had P. Against the RPA on its own structures, on Cu, Ru, Mo and TiN, r²SCAN+rVV10 bound molecules more strongly by 0.42 eV on average (44%, in 38 cases), and atoms and radicals by 0.45 eV (12%, in 17). rev-vdW-DF2 did so by 21% and 13%. In 70 random cases, two searches that were at least as thorough as this one differed by over 0.05 eV in five (by up to 1.2 eV, or about 50%), and in a sixth only one of them found a minimum with the molecule whole. So a lower structure is missed in a few per cent or more. In 25 cases, 1.3 to 2 times the area moved the energy by 0.02 eV on average (1%), and 0.19 at most. On ten metallic faces two more held layers moved CO's and O's energies by 0.06 eV on average (2%), and by 0.13 at most.", "adsorption_energy_eV": {"r²SCAN+rVV10": -1.99, "rev-vdW-DF2": -1.65, "vdW-DF2": -1.12}, "agreement": "The 3 functionals agree on the sign. They span 0.87 eV, or 44% of r²SCAN+rVV10's value.", "log10_of_the_desorption_rate_per_s": {"about": "Only an estimate, which takes the binding energy for the barrier. Its prefactor of 1e16 per second is assumed, and could be off by two or three powers of ten. Each 0.1 eV of error in the energy is about another, and r²SCAN+rVV10 mostly binds too strongly, so the true rate is probably higher, and may lie outside the range. A reaction may come first.", "150 °C": {"r²SCAN+rVV10": -8, "range_over_the_functionals": [-8, 3]}, "300 °C": {"r²SCAN+rVV10": -1, "range_over_the_functionals": [-1, 6]}}, "in_r²SCAN+rVV10": {"geometry": {"about": "A bond here is a distance within 0.4 Å of the sum of two covalent radii, or 0.3 Å with H.", "binding": "Its P is bonded to 1 Cu of the surface.", "bonds_to_the_surface": {"adsorbate P (which had bonds to 3 C) to surface Cu": {"ang": [2.26], "bond_index_ICOBI": [0.35]}}, "height_of_its_lowest_P_over_the_outermost_Cu_ang": 2.45, "its_most_changed_bonds_free_and_adsorbed_ang": {"P–C": [[1.856, 1.839], [1.852, 1.845], [1.851, 1.845]]}, "angles_free_and_adsorbed_deg": {"at its bonded P": [[98.8, 101.5, 101.6], [100.3, 103.9, 103.9]]}, "largest_move_in_the_slab_but_for_H_ang": {"Cu": 0.19}, "shortest_distance_to_its_periodic_images_ang": 7.02}, "parts_of_the_energy_eV": {"straining_the_slab": 0.09, "straining_the_adsorbate": 0.09, "joining_the_two_in_those_shapes": -2.17}, "rVV10's_term_within_the_whole_eV": -0.62, "bader_charges_e": {"net_on_the_adsorbate's_atoms": 0.21, "at_its_closest_bonds_before_and_after": {"adsorbate P (which had bonds to 3 C)": [1.51, 1.64], "surface Cu": [-0.03, 0.02]}}, "dipole_of_the_free_adsorbate_debye": 1.4, "work_function_clean_and_covered_eV": [4.94, 3.84], "d_band_centre_of_the_clean_site_from_the_fermi_level_eV": {"Cu": -2.6}, "structure": {"about": "In Å, from the slab's nearest atom, with z along the outward normal.", "cell_ang": [[13.081, 0.0, 0.0], [-6.541, 11.329, 0.0], [0.0, 0.0, 30.0]], "adsorbate": ["P -0.01 -0.03 2.26", "C 2.34 -1.44 3.01", "C 0.82 -1.46 3.07", "H 2.75 -2.37 3.42", "H 2.71 -1.36 1.98", "H 2.76 -0.60 3.57", "H 0.48 -1.49 4.11", "H 0.43 -2.36 2.57", "C 0.79 1.46 4.56", "C 0.78 1.44 3.04", "H 1.33 0.61 4.98", "H 1.28 2.37 4.92", "H -0.22 1.45 4.97", "H 0.26 2.32 2.63", "H 1.79 1.49 2.63", "C -2.49 1.17 3.02", "C -1.67 -0.12 3.07", "H -2.01 1.98 3.58", "H -2.63 1.53 1.99", "H -3.48 1.00 3.44", "H -2.21 -0.93 2.57", "H -1.51 -0.42 4.10"], "nearest_atoms_of_the_slab": ["Cu 0.00 0.00 0.00", "Cu 2.20 -1.27 -0.22", "Cu -2.20 1.27 -0.22", "Cu -2.20 -1.27 -0.21", "Cu 0.00 -2.54 -0.21", "Cu 0.00 2.54 -0.21", "Cu 2.20 1.27 -0.21", "Cu -4.37 2.52 -0.20", "Cu 4.37 -2.52 -0.21", "Cu 4.37 0.00 -0.21", "Cu -2.18 3.79 -0.20", "Cu -4.37 0.00 -0.20", "Cu 2.18 -3.79 -0.20", "Cu 2.18 3.78 -0.19", "Cu -4.36 -2.52 -0.19", "Cu 0.00 -5.04 -0.19"]}}, "as_the_other_functionals_relaxed_it": {"rev-vdW-DF2": {"lattice_longer_by_percent": 1.3, "bond_from_its_P_to_Cu_ang": 2.29}, "vdW-DF2": {"lattice_longer_by_percent": 5.4, "bond_from_its_P_to_Cu_ang": 2.39}}, "orbital_levels_from_the_vacuum_eV": {"about": "An empty level within 1.2 eV of the vacuum is left out.", "r²SCAN+rVV10": {"free_adsorbate": {"highest_filled": -5.26}}}, "runs_below": "They are those on the slab with its adsorbate, and any that ran out of memory. The references' had like inputs, and are left out with their warnings. The first steps were stopped after six on purpose, which the DFT code can call a failure.", "run_times": ["run in the DFT code that needed more memory, 2 runs: 39 to 215 s each on 8 vCPUs (AMD EPYC).", "relaxations with a learned potential, and not DFT (130 atoms): 21 s on one shared H100.", "search for poses with the learned potential PET-MAD-S 1.6.0 and D3 (130 atoms): 2,239 s on 16 vCPUs (AMD EPYC).", "r²SCAN+rVV10 first steps from several poses in the DFT code (130 atoms): 2,445 s on 8 vCPUs (AMD EPYC).", "r²SCAN+rVV10 relaxation, 2 runs (130 atoms): 177 to 278 s each on 8 vCPUs (AMD EPYC).", "r²SCAN+rVV10 single point, 2 runs (130 atoms): 769 to 879 s each on 16 vCPUs (AMD EPYC).", "rev-vdW-DF2 relaxation (130 atoms): 1,296 s on 8 vCPUs (Intel Xeon).", "rev-vdW-DF2 single point (130 atoms): 172 s on 16 vCPUs (AMD EPYC).", "vdW-DF2 relaxation (130 atoms): 1,318 s on 16 vCPUs (AMD EPYC).", "vdW-DF2 single point (130 atoms): 153 s on 32 vCPUs (AMD EPYC)."]}